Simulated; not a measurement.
{"formula": "Zr3O", "space_group": "R32", "property": "pair of antisites", "of": {"defect": "O and Zr on each other's sites", "ends_as": "another defect, in which an exchanged atom lies far from the site that it was given", "charge": 0}, "method": {"name": "r²SCAN supercell, relaxed in a fixed cell", "program": "dft", "known_error": "It wasn't checked against measurement; in seven tests a larger cell changed it by up to 0.34 eV, and may change it by more where the two atoms aren't neighbours or leave their sites."}, "notes": ["Two nearby atoms of unlike elements, from among O and Zr, were exchanged in a supercell of 48 atoms that repeats every 9.8 Å, and all atoms were relaxed in the fixed cell.", "An element's sites are numbered in the order in which the structure lists them."], "structure": {"cell": {"a": 5.653, "c": 31.166}, "sites": [["Zr", "9d", 0.3401, 0, 0], ["Zr", "9e", 0.3425, 0, 0.5], ["Zr", "18f", 0.0011, 0.6593, 0.0836], ["O", "6c", 0, 0, 0.2085], ["O", "6c", 0, 0, 0.3748]], "relaxed_in": "r²SCAN", "starting_structure": "a calculated one from the Materials Project"}, "values": {"energy_to_exchange_two_nearby_atoms_eV": 7.01}, "ground_state": {"method": "r²SCAN", "program": "dft", "energy_above_hull_meV_per_atom": 0, "magnetic_order": "none"}, "notes_on_the_results": {"notes": ["The cheapest pair that stays exchanged is O1–Zr3 (4.34 Å), whose exchange takes 7.01 eV.", "The exchanged O ends 2.4 Å from the site that it was given, so the energy is that of what the swap turns into, and not of a plain pair of antisites. The distances that shorten by 0.4 Å or more, to under 3.6 Å, are 1 O–Zr from 4.65 to 2.22 Å, 4 O–Zr from 3.29 to 2.27 Å, 1 O–O from 4.02 to 3.17 Å and 1 O–O from 5.20 to 3.18 Å. One O atom moves by 2.4 Å.", "A learned potential (PET-OMat) gave DFT its first guesses. It also pushed the atoms around this pair to look for other minima, and the lowest that it reached in that way led DFT to the form that counts. Also relaxed: O1–Zr3 (4.34 Å) from its first guess, 0.03 eV higher; O1–Zr1 (4.32 Å) from a pushed guess, 0.12 eV higher; O2–Zr3 (4.32 Å) from its first guess, 0.13 eV higher; O2–Zr2 (4.36 Å), 0.20 eV higher; O1–Zr1 (4.32 Å) from its first guess, 0.22 eV higher; O2–Zr3 (4.32 Å) from a pushed guess, 0.42 eV higher. Part of that comparison is only on the relaxation's coarser k-points. O1–Zr3 (2.27 Å), O2–Zr1 (2.27 Å), O1–Zr2 (2.27 Å) and O2–Zr3 (2.27 Å) don't count, since on relaxing one of the two atoms goes back to its own site. Further pairs were relaxed only with that potential, which can't rule out O2–Zr3 (4.02 Å), O2–Zr1 (4.00 Å), O1–Zr2 (4.01 Å) and O1–Zr3 (4.00 Å)."]}, "run_times": {"this_property": ["The learned potential PET-OMat, relaxations of a supercell with an antisite pair, 2 runs (48 atoms, 6 defect positions): 40 to 63 s each on 16 vCPUs (AMD EPYC).", "r²SCAN relaxation in a fixed cell, 13 runs (48 atoms, 3×3×3 k-mesh): from 61 s (5 steps) to 5.2 min (17 steps) on 16 vCPUs (AMD EPYC), summing to 28 min.", "r²SCAN single point, 29 runs: from 41 s (16 atoms, 540 k-points) to 7.9 min (48 atoms, 3×3×3 k-mesh, spin-polarised) on 16 vCPUs (AMD EPYC), summing to 91 min.", "r²SCAN single point (16 atoms, 81 k-points): 26 s on 4 vCPUs (AMD EPYC).", "Together these used 32 vCPU-hours.", "Its runs, timed or not, include those on the perfect crystal."]}}